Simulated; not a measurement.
{"formula": "Ba2MgAg6Ga", "space_group": "R-3m", "property": "optical response and colour of a metal", "method": {"name": "r²SCAN", "program": "dft", "known_error": "In our tests on 21 metals, its reflectance near 633 nm missed the measured one by 4 percentage points in the median, but by 19 to 28 in copper, TiN and AuAl₂, and in an earlier test by 38 in VN."}, "notes": ["The spectrum is that of independent particles, without local fields or spin–orbit coupling. The free electrons' damping isn't calculated, but taken as 0.1 eV. The transitions between bands are smeared by 0.1 eV, and their lifetimes, which would smooth peaks and dips, are left out.", "A reflectance is a flat surface's at normal incidence, and the colour is that of its mirror reflection in daylight. They and ε are means over polarisations. The film is free-standing and has that mean ε, and the sunlight is AM1.5G. The sphere is far smaller than the wavelength, and a value for a range is a mean over photon energy.", "r²SCAN puts the filled d bands of Ag too high, so any transitions from them begin too low, in a true metal by some tenths of an eV.", "The lowest plasmon is taken as the first energy at which ε₁ rises through zero with an ε₂ under 2, or under 5 if that zero is sharp. The strongest peak of energy loss can lie far higher."], "values": {"unscreened_plasma_energy_of_free_electrons_eV": 3.42, "least_unscreened_plasma_energy_over_polarisations_eV": 2.78, "polarisation_of_plasmon_and_onset": "across c", "lowest_plasmon_eV": 7.73, "interband_onset_eV": null, "reflectance_percent": {"450 nm": 53, "550 nm": 67, "633 nm": 71, "650 nm": 71}, "permittivity_at_633_nm": {"ε1": -12, "ε2": 12}, "interband_ε2": {"0.5 eV": 78, "0.75 eV": 60, "1 eV": 34, "1.25 eV": 24, "1.5 eV": 20, "2 eV": 11, "3 eV": 5.4, "5 eV": 3.8}, "plasmonic_quality_−ε1/ε2_at_633_nm": 1.0, "colour_CIELAB": {"L*": 85, "a*": 0, "b*": 13, "C*": 13}, "sunlight_absorbed_by_an_opaque_piece_percent": 33, "daylight_through_a_10_nm_film_percent": 43, "width_of_hyperbolic_range_eV": 0.0, "absorption_of_a_small_sphere_in_water_um2_per_um3": {"400 to 700 nm": 35, "700 to 1350 nm": 5.0}, "mean_interband_ε2_from_800_to_2500_nm": 40}, "structure": {"cell": {"a": 7.002, "c": 18.309}, "sites": [["Ba", "6c", 0, 0, 0.2889], ["Mg", "3a", 0, 0, 0], ["Ag", "18h", 0.1343, 0.8657, 0.12], ["Ga", "3b", 0, 0, 0.5]], "relaxed_in": "r²SCAN", "starting_structure": "a calculated one from the Alexandria database"}, "ground_state": {"method": "r²SCAN", "program": "dft", "energy_above_hull_meV_per_atom": 88, "magnetic_order": "none"}, "notes_on_the_results": {"notes": ["The free electrons' plasma energy is 3.42 eV (3.7 across c and 2.8 along c). The plasmon is given for light polarised across c, where the crystal conducts best. With the transitions between bands, the lowest plasmon lies at 7.73 eV, where that polarisation's ε₁ rises through zero and ε₂, with the free electrons' part, is 1.5. By axis, the lowest plasmons are: 7.73 eV across c and none under 8 eV (a zero at 0.51 eV is too damped) along c.", "For light polarised across c, the ε₂ of the transitions between bands is already over 1 at 0.3 eV, the lowest energy that is looked at, so no onset is given. A clear window, in which it stays under 1 just above the plasmon, is looked for only where the plasmon lies under 5 eV.", "At 633 nm, depending on the polarisation, it reflects 74% across c and 66% along c, a contrast of 8 points.", "The absorption of a small sphere of it in water has no strong, clear peak between 0.5 and 5 eV, but rises to 96 μm² per μm³ by 5 eV. The sphere's plasmon needs ε₁ near −3.5 and a small ε₂.", "From 4.34 eV to 5.24 eV, ε₁ is negative for one polarisation and positive for another, and that is the widest of several such stretches. But to count as hyperbolic it has to be larger in size than ε₂ in both, and no such range is 0.05 eV wide. Within that stretch it comes nearest at 4.72 eV, where ε is −1.1 + 3.9i across c and 0.30 + 3.8i along c."]}, "run_times": {"this_property": ["r²SCAN single point with independent-particle optics (10 atoms, 6×6×6 k-mesh, 162 bands, k·p interpolation between the k-points): 1.9 min on 4 vCPUs (Intel Xeon)."]}}